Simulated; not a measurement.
{"series": "Capture at the (+1/0) level of Sb_Si in SiGe, ordered as zinc blende (the real alloy is random), alone and with a neighbouring defect", "what_changes": "the neighbour", "about": "These values are gathered from the members' own records, and the series may have further members that aren't given here. A pair of members is compared in the methods that have both. The methods disagree on it if two put it in opposite orders, each by more than any stated margin, and it's otherwise too close to tell if one is within that margin. Signs are counted likewise. A percentage is null where the mean size is within the margin. Agreement between methods doesn't show that they're right.", "quantities": [{"quantity": "the level above the valence band, in eV", "methods_and_checks": ["DFT, in supercells of 120 to 224 sites, with the screened hybrid HSE06, r²SCAN with 1/ε∞ of exact exchange (DD-r²SCAN), the middle-range hybrid HISS and plain r²SCAN. Each has its own band edges and its own curves, along the line between the two charges' minima. A small v is a vacancy. HSE06's levels passed their lab check, missing 55 measured ones, mostly in Si, Ge and GaN, by 0.13 eV on average (10% of the gap), while HISS's and r²SCAN's failed it. HSE06's differences within a host missed by 0.14 eV, nearly their own mean size, its only three in oxides were about 0.4 eV too shallow, and no gate oxide or silicon nitride was checked."], "members": [{"member": "Sb_Si–v_Si", "note": "Its own record has further notes. The search for starts, in HSE06 or r²SCAN, met a state well under its own lowest Sb_Si–v_Si(+1), at this charge or another, in which the host had rearranged further or another defect had formed. That state wasn't taken as a start. The search for starts, in HSE06 or r²SCAN, met a state well under its own lowest Sb_Si–v_Si(0), at this charge or another, in which the host had rearranged further or another defect had formed. That state wasn't taken as a start.", "HSE06": 0.25, "DD-r²SCAN": 0.22, "HISS": 0.39}, {"member": "P_Ge–Sb_Si", "note": "Its own record has further notes. In P_Ge–Sb_Si(0), P has left its site.", "HSE06": 0.6, "DD-r²SCAN": 0.62, "HISS": 0.83, "r²SCAN": 0.44}]}, {"quantity": "the mean of the two charges' relaxation energies, in eV", "methods_and_checks": ["DFT, in supercells of 120 to 224 sites, with the screened hybrid HSE06, r²SCAN with 1/ε∞ of exact exchange (DD-r²SCAN), the middle-range hybrid HISS and plain r²SCAN. Each has its own band edges and its own curves, along the line between the two charges' minima. A small v is a vacancy. These missed their lab check: 20 in HSE06, mostly in GaN, were too large by 0.17 eV on average (53% of their mean), as an offset and not a factor, though changes within a host were good to 28%."], "members": [{"member": "Sb_Si–v_Si", "note": "Its own record has further notes.", "HSE06": 0.12, "DD-r²SCAN": 0.09, "HISS": 0.14, "r²SCAN": 0.04}, {"member": "P_Ge–Sb_Si", "note": "Its own record has further notes. In P_Ge–Sb_Si(0), P has left its site.", "HSE06": 0.51, "DD-r²SCAN": 0.45, "HISS": 0.51, "r²SCAN": 0.41}], "agreement": {"margin": 0.03, "all methods": {"on_each_member's_sign": {"agree": 2, "disagree": 0}, "on_each_pair's_order": {"agree": 1, "disagree": 0}}, "DD-r²SCAN against HSE06": {"on_each_member's_sign": {"agree": 2, "disagree": 0}, "on_each_pair's_order": {"agree": 1, "disagree": 0}, "mean_difference": -0.045, "mean_absolute_difference_as_percent_of_the_mean_size": 14.3, "mean_absolute_difference_in_changes_between_members_as_percent_of_their_mean_size": 7.7}, "HISS against HSE06": {"on_each_member's_sign": {"agree": 2, "disagree": 0}, "on_each_pair's_order": {"agree": 1, "disagree": 0}, "mean_difference": 0.01, "mean_absolute_difference_as_percent_of_the_mean_size": 3.2, "mean_absolute_difference_in_changes_between_members_as_percent_of_their_mean_size": 5.1}, "r²SCAN against HSE06": {"on_each_member's_sign": {"agree": 2, "disagree": 0}, "on_each_pair's_order": {"agree": 1, "disagree": 0}, "mean_difference": -0.09, "mean_absolute_difference_as_percent_of_the_mean_size": 28.6, "mean_absolute_difference_in_changes_between_members_as_percent_of_their_mean_size": 5.1}}}, {"quantity": "the classical barrier to capturing an electron, in eV, where the level is in the gap and the curves give one under 2.5"}, {"quantity": "the classical barrier to capturing a hole, in eV, where the level is in the gap and the curves give one under 2.5", "methods_and_checks": ["DFT, in supercells of 120 to 224 sites, with the screened hybrid HSE06, r²SCAN with 1/ε∞ of exact exchange (DD-r²SCAN), the middle-range hybrid HISS and plain r²SCAN. Each has its own band edges and its own curves, along the line between the two charges' minima. A small v is a vacancy. These missed their lab check: half of 16 in HSE06 were 0.12 to 2.3 eV where the measured activation energy is under 0.09, so a high one doesn't show that the real capture is slow."], "members": [{"member": "Sb_Si–v_Si", "note": "Its own record has further notes. HISS's and r²SCAN's rest on an extended curve.", "HSE06": 0.09, "r²SCAN": 0.01}, {"member": "P_Ge–Sb_Si", "note": "Its own record has further notes. In P_Ge–Sb_Si(0), P has left its site. HISS's rests on an extended curve.", "HSE06": 0.0, "DD-r²SCAN": 0.0, "HISS": 0.01, "r²SCAN": 0.01}]}]}